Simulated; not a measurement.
{"formula": "Zr6CuBi2", "space_group": "P-62m", "property": "pair of antisites", "of": {"defect": "Bi and Cu on each other's sites", "charge": 0}, "method": {"name": "r²SCAN supercell, relaxed in a fixed cell", "program": "dft", "known_error": "It wasn't checked against measurement; in our tests larger cells changed it by up to 0.52 eV, and may change it by more where the two atoms aren't neighbours or leave their sites."}, "notes": ["Two nearby atoms of unlike elements, from among Bi, Cu and Zr, were exchanged in a supercell of 54 atoms that repeats every 10.9 Å, and all atoms were relaxed in the fixed cell.", "An element's sites are numbered in the order in which the structure lists them.", "The values leave out spin–orbit coupling."], "structure": {"cell": {"a": 7.82, "c": 3.814}, "sites": [["Zr", "3f", 0.3965, 0, 0], ["Zr", "3g", 0.7632, 0, 0.5], ["Cu", "1a", 0, 0, 0], ["Bi", "2d", "1/3", "2/3", 0.5]], "relaxed_in": "r²SCAN", "starting_structure": "a calculated one from the Materials Project"}, "values": {"energy_to_exchange_two_nearby_atoms_eV": 1.55}, "ground_state": {"method": "r²SCAN", "program": "dft", "energy_above_hull_meV_per_atom": 0, "magnetic_order": "none"}, "notes_on_the_results": {"notes": ["The cheapest pair is Bi–Cu (4.90 Å), whose exchange takes 1.55 eV.", "The mean distance to the atoms that were nearest to each site goes from 3.06 to 2.95 Å with Cu on Bi's site (9 Zr, which end at 2.83 to 3.00 Å) and from 2.66 to 2.87 Å with Bi on Cu's site (6 Zr).", "A learned potential (PET-OMat) gave DFT its first guesses, and found no other low minimum by pushing the atoms around this pair, leaving aside any in which it goes back. Also relaxed: Cu–Zr2 (2.66 Å), 0.21 eV higher; Bi–Zr2 (3.06 Å), 1.26 eV higher. That comparison is only on the relaxation's coarser k-points. Further pairs were relaxed only with that potential, which puts Cu–Zr1 (3.10 Å) and Bi–Zr1 (3.06 Å) higher, though it can misrank them."]}, "run_times": {"this_property": ["The learned potential PET-OMat, relaxations of a supercell with an antisite pair (54 atoms, 5 defect positions): 34 s on 16 vCPUs (AMD EPYC).", "r²SCAN relaxation in a fixed cell, 3 runs (54 atoms, 3×3×3 k-mesh): from 7 s to 8 s (both of those: 6 steps) on one H100 GPU, summing to 22 s.", "r²SCAN relaxation in a fixed cell (54 atoms, 3×3×3 k-mesh, 4 steps): 70 s on 16 vCPUs (AMD EPYC 9R45).", "r²SCAN single point, 4 runs: from 24 s (9 atoms, 162 k-points) to 7.3 min (54 atoms, 3×3×3 k-mesh, spin-polarised) on 4 vCPUs, summing to 17 min.", "r²SCAN single point, 4 runs (54 atoms, 3×3×3 k-mesh, spin-polarised): 3.9 to 5.8 min each on 16 vCPUs, summing to 19 min.", "r²SCAN single point (54 atoms, 175 k-points): 14 s on one H100 GPU.", "Together these used 6.6 vCPU-hours and 36 s of an H100.", "Its runs, timed or not, include those on the perfect crystal."]}}